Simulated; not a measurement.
{"formula": "CaNiSb", "space_group": "Pnma", "property": "relaxed structure and formation energy", "method": {"name": "r²SCAN", "program": "dft", "known_error": "On compounds other than oxides and halides in our tests, it missed measured formation enthalpies by 0.06 eV per atom and volumes by 1.6% on average. Its competing phases and elements may have used any of our builds. Put on one zero, their energies agreed within 0.13 meV per atom in nine of ten, but about one magnetic run in fifty ended in another state."}, "notes": ["A learned potential took the relaxation's first steps, and DFT finished it. No distortion of lower symmetry was looked for, except any that an order of spins or orbitals brings, so the crystal may be unstable against one.", "The values with spin–orbit coupling rest on a further run, with no atom moved. All the others leave it out.", "The hull is built from a list of measured and predicted phases of these elements, in the same method. Most of those were relaxed by a learned potential and then loosely by DFT, which in a few left the potential's cell as it was.", "In our tests the cohesive energies of 22 transition metals missed by 0.4 eV per atom on average, and a compound carries its elements' errors in proportion.", "The states at the Fermi level are averaged over about 0.1 eV.", "The formation energy is relative to fcc Ca, ferromagnetic fcc Ni and rhombohedral Sb."], "values": {"formation_energy_eV_per_atom": -0.733, "energy_above_hull_meV_per_atom": 15, "cohesive_energy_eV_per_atom": 3.83, "band_gap_eV": 0.0, "states_at_fermi_level_per_eV_per_atom": 0.54, "unenhanced_sommerfeld_coefficient_mJ_per_K2_per_mol_of_atoms": 1.28, "density_g_per_cm3": 5.93, "volume_Å3_per_atom": 20.59, "magnetic_order": "none", "formation_energy_with_spin_orbit_eV_per_atom": -0.731, "band_gap_with_spin_orbit_eV": 0.0, "states_at_fermi_level_with_spin_orbit_per_eV_per_atom": 0.55, "dimensions_of_bonding": 3, "is_polar": false, "nearest_neighbours_Å": {"Ni–Sb": 2.59, "Ca–Ni": 3.03}, "neighbours": {"Ca": "6 Ni at 3.03 to 3.44 Å, 6 Sb at 3.11 to 3.27 Å and 4 Ca (2 at 3.74 and 2 at 3.75 Å)", "Ni": "4 Sb (2 at 2.59, 1 at 2.64 and 1 at 2.71 Å) and 6 Ca at 3.03 to 3.44 Å", "Sb": "4 Ni (2 at 2.59, 1 at 2.64 and 1 at 2.71 Å) and 6 Ca at 3.11 to 3.27 Å"}, "shortest_distances_of_other_pairs_Å": {"Ni–Ni": 3.61, "Sb–Sb": 3.88}, "lowest_mixture_of_other_formulas": [{"formula": "Ca4Sb3", "space_group": "Pbam", "share_of_atoms": 0.583, "formation_energy_eV_per_atom": -1.208, "structure_is_by_analogy": true}, {"formula": "Ni", "share_of_atoms": 0.25}, {"formula": "NiSb", "space_group": "P6_3/mmc", "share_of_atoms": 0.167, "formation_energy_eV_per_atom": -0.255, "structure_is_from": "the Materials Project"}], "energy_above_that_mixture_meV_per_atom": 15}, "structure": {"cell": {"a": 7.335, "b": 4.458, "c": 7.558}, "sites": [["Ca", "4c", 0.0112, 0.25, 0.1987], ["Ni", "4c", 0.3247, 0.25, 0.9195], ["Sb", "4c", 0.1942, 0.25, 0.5936]], "relaxed_in": "r²SCAN", "before_relaxation": {"source": "a calculated one from the Open Quantum Materials Database", "space_group": "Pnma", "cell": {"a": 7.345, "b": 4.491, "c": 7.629}, "sites": [["Ca", "4c", 0.011, 0.25, 0.1988], ["Ni", "4c", 0.3211, 0.25, 0.9192], ["Sb", "4c", 0.1931, 0.25, 0.5929]]}}, "notes_on_the_results": {"notes": ["Learned potentials relaxed some other structures of this formula and put them higher, and DFT didn't calculate them. The nearest is in space group F-43m, and is estimated to lie about 140 meV per atom higher.", "The relaxed crystal is itself among the listed phases, one built by analogy with a form of CaPdSb.", "No lower state came from starting with parallel or opposed spins."]}, "run_times": {"relaxation_and_ground_state": ["The learned potential PET-OMat, first guess at the structure, which DFT may not use (12 atoms): 18 s on 4 vCPUs (AMD EPYC).", "r²SCAN single point, 8 runs (12 atoms): from 15 s (128 k-points, light settings) to 41 s (128 k-points, spin-polarised, light settings) on 4 vCPUs (AMD EPYC), summing to 3.8 min.", "r²SCAN single point, 3 runs (spin-polarised, light settings): from 11 s (12 atoms, 128 k-points) to 21 s (24 atoms, 64 k-points) on 16 vCPUs (AMD EPYC), summing to 49 s.", "r²SCAN relaxation (12 atoms, 160 k-points, 4 steps): 14 s on 16 vCPUs (AMD EPYC).", "r²SCAN single point with band energies (12 atoms, 180 k-points, bands at 186 k-points): 21 s on 16 vCPUs (AMD EPYC).", "r²SCAN single point with density of states (12 atoms, 108 k-points, 864-point k-mesh for the density of states): 16 s on 16 vCPUs (AMD EPYC).", "r²SCAN+SOC single point with density of states (12 atoms, 108 k-points, 864-point k-mesh for the density of states): 58 s on 16 vCPUs (AMD EPYC).", "Together these used 59 vCPU-minutes."]}}